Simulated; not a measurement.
{"formula": "CaAg2US4", "space_group": "Cm", "property": "magnetic ground state among collinear orders", "method": {"name": "r²SCAN", "program": "dft", "known_error": "On compounds of Ce, Yb and the actinides in our tests, it told rightly whether a magnet has a net moment or is an antiferromagnet in 29 of 41, and gave moments to 30 of 43 that have no magnetic order. Its competing phases and elements may have used any of our builds. Put on one zero, their energies agreed within 0.13 meV per atom in nine of ten, but about one magnetic run in fifty ended in another state."}, "notes": ["The moments are spins alone, and a site's is that within a sphere whose radius is about 0.4 of its atom's shortest bond.", "A label such as U1 counts that element's sites, in the structure's order.", "The values with spin–orbit coupling rest on a further run, with no atom moved and the spins started along c. All the others leave it out. A small change in an actinide's spin doesn't show that the coupling matters little.", "A partly filled 5f shell has several states in r²SCAN, and a calculation can end in one that is up to 0.1 eV per atom above the lowest, with another gap and another ranking of the magnetic orders. An order of the 5f electrons can distort a crystal far more here than it really does: in our tests it strained a cubic one by 3.5%.", "The moments on uranium are the spins alone, without the orbital moment, which opposes the spin and is usually as large or larger. The real moments on uranium, and their order, may be quite different, or they may vanish.", "r²SCAN puts the filled 5f levels of uranium too high and the empty ones too low, so the real gap may be much wider than r²SCAN's.", "The ground state's two gaps alone don't show whether spin–orbit coupling has inverted the bands.", "With spin–orbit coupling a gap in r²SCAN is usually too narrow, unless the bands are inverted, so it needn't be nearer the real one than the gap without."], "caution": "Some of these results are doubtful; see the notes after them.", "values": {"magnetic_order": "ferromagnetic", "kind_of_order_is_decided_in_this_method": false, "net_moment_μB_per_formula_unit": 2.0, "magnetisation_T": 0.13, "site_moments_μB": {"U1": 1.95, "U2": 1.89, "S4": -0.03, "S7": -0.03, "S8": -0.03, "S5": -0.04, "S6": -0.05, "S1": -0.05, "S2": -0.04}, "with_spin_orbit": {"sizes_of_spin_moments_μB": {"U": 1.79}, "net_spin_moment_μB_per_formula_unit": 1.88}, "without_it_on_the_same_k_points": {"sizes_of_spin_moments_μB": {"U": 1.92}, "net_spin_moment_μB_per_formula_unit": 2.0}, "list_of_orders_from_another_structure_or_filling": [{"order": "spins opposed in 1/4 of the U–U pairs at 5.48 Å and 1/4 at 7.03 Å", "energy_meV_per_magnetic_atom": -122}, {"order": "spins opposed in half of the U–U pairs at 5.48 Å and half at 7.03 Å", "energy_meV_per_magnetic_atom": -117}, {"order": "parallel spins", "energy_meV_per_magnetic_atom": 0}, {"order": "spins opposed in none of the U–U pairs at 5.48 Å and all at 7.03 Å", "energy_meV_per_magnetic_atom": 4.8}, {"order": "spins opposed in all of the U–U pairs at 5.48 Å and half at 7.03 Å", "energy_meV_per_magnetic_atom": 191}]}, "structure": {"cell": {"a": 13.128, "b": 5.477, "c": 10.954, "beta": 115}, "sites": [["Ag", "2a", 0, 0, 0], ["Ag", "2a", 0.062, 0, 0.5216], ["Ag", "2a", 0.2368, 0, 0.8751], ["Ag", "2a", 0.316, 0, 0.4063], ["Ca", "2a", 0.5288, 0, 0.7664], ["Ca", "2a", 0.5304, 0, 0.2625], ["U", "2a", 0.7785, 0, 0.638], ["U", "2a", 0.7805, 0, 0.1419], ["S", "2a", 0.0034, 0, 0.2507], ["S", "2a", 0.0055, 0, 0.7519], ["S", "2a", 0.2915, 0, 0.6472], ["S", "2a", 0.2929, 0, 0.1464], ["S", "2a", 0.5519, 0, 0.5261], ["S", "2a", 0.5581, 0, 0.0287], ["S", "2a", 0.7681, 0, 0.387], ["S", "2a", 0.7679, 0, 0.8821]], "relaxed_in": "r²SCAN", "starting_structure": "a calculated one from the Alexandria database"}, "ground_state": {"method": "r²SCAN", "program": "dft", "energy_above_hull_meV_per_atom": 26}, "notes_on_the_results": {"notes": ["Opposed spins lay about as low or lower in the rougher runs, and that order may not have been relaxed in the structure by which parallel spins then gained, so the kind of order isn't decided.", "By their coarse meshes of k-points, the list's energies can be several meV off.", "The crystal's relaxation began in space group I-4m2 with 8 atoms in the primitive cell, and didn't keep that symmetry.", "The pairs that S bridges at over 140° are U–S–U at 5.45 to 5.51 Å (173 to 174°).", "This is the lowest state found from eight collinear starts. The list's distances and energies, per U, are from rougher runs with fewer k-points, on the structure to which parallel spins first relaxed. With the two compared states relaxed and with the full k-points, the best other state lies 4.8 meV per U higher. The list leaves out the state without moments, which lies at +1124. In the list, the states at 0 and +4.8 are metals.", "Parallel spins gain 151 meV per U on leaving the crystal's symmetry, under which the electrons share a degenerate level's orbitals equally. That comes from filling some of those orbitals rather than others, together with the distortion, and mostly from the filling if the atoms hardly move.", "Spin–orbit coupling, which the search of orders leaves out, splits an f shell's levels by itself, so the real crystal may gain nothing by distorting.", "The list is from before parallel spins gained 151 meV per U, so its differences hold much of that gain, and aren't couplings of the spins."]}}